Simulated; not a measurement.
{"formula": "Ce3Pd5Si", "space_group": "Imma", "property": "a calculation that gave no result", "of": {"calculation": "a metal's optical spectrum", "settings": {"wavelength": 633, "thickness": 10, "windows": true}}, "method": {"name": "a metal's optical spectrum, for the crystal as relaxed in r²SCAN", "program": "dft"}, "notes": ["The remaining notes are on the crystal's structure and ground state.", "r²SCAN leaves the 4f electron of trivalent Ce at the Fermi level, which can make an insulator a metal. A partly filled 4f shell has several states in r²SCAN, and a calculation can end in one that is up to 0.1 eV per atom above the lowest.", "r²SCAN can give a metal moments that are too large, or that the real one lacks, and can choose the wrong order."], "caution": "The crystal's structure or ground state is in some doubt; see the notes after the results.", "structure": {"cell": {"a": 7.351, "b": 13.103, "c": 7.594}, "sites": [["Ce", "4e", 0, 0.25, 0.6281], ["Ce", "8h", 0, 0.0495, 0.272], ["Pd", "4c", 0.25, 0.25, 0.25], ["Pd", "16j", 0.1993, 0.1059, 0.9379], ["Si", "4e", 0, 0.25, 0.0339]], "relaxed_in": "r²SCAN", "starting_structure": "a measured one from the Crystallography Open Database"}, "ground_state": {"method": "r²SCAN", "program": "dft", "energy_above_hull_meV_per_atom": 0, "magnetic_order": "ferromagnetic", "kind_of_order_is_decided_in_this_method": false}, "notes_on_the_results": {"notes": ["It was stopped before it finished.", "The remaining notes are on the crystal's structure and ground state.", "The magnetic order is undecided, since an order that lay near or below parallel spins in rougher runs has no final run on this structure."]}, "run_times": {"this_calculation": ["r²SCAN single point with independent-particle optics, with its SCF unconverged, 2 runs (18 atoms, 294 k-points, 227 empty bands, spin-polarised): 47 to 80 min each on 16 vCPUs (AMD EPYC).", "r²SCAN single point with independent-particle optics, out of memory (18 atoms, 294 k-points, 227 empty bands, spin-polarised): 3 s on 32 vCPUs (AMD EPYC).", "Together these used 34 vCPU-hours."]}}